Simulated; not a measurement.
{"formula": "Ba3Bi2O6", "space_group": "I4/mmm", "property": "spin–orbit splittings at the band edges", "method": {"name": "r²SCAN with spin–orbit coupling", "program": "dft", "known_error": "In our tests on 11 semiconductors with no atom heavier than tellurium, r²SCAN's split-off energies were typically 5% under the measured ones (in Carrier and Wei, arXiv:cond-mat/0403409), while its gaps are usually too narrow, and its spin splittings have had only one test against measurement (Sakano et al., arXiv:1205.3005)."}, "notes": ["The bands, and so the gap, were made self-consistent with spin–orbit coupling, with no atom moved.", "The crystal has an inversion, which with time reversal keeps every level twofold, so no band's spins are split.", "Coordinates of k are in the reciprocal axes of the conventional cell."], "caution": "The crystal's structure or ground state is in some doubt; see the notes after the results.", "structure": {"cell": {"a": 4.569, "c": 20.377}, "sites": [["Ba", "2a", 0, 0, 0], ["Ba", "4e", 0, 0, 0.1808], ["Bi", "4e", 0, 0, 0.4067], ["O", "4e", 0, 0, 0.3041], ["O", "8g", 0, 0.5, 0.0927]], "relaxed_in": "r²SCAN", "starting_structure": "a calculated one, made by putting other elements into a structure from the Materials Project or the Crystallography Open Database and relaxing it with the learned potential PET-OMat"}, "values": {"r²SCAN_gap_without_the_coupling_eV": 0.72, "r²SCAN_gap_with_the_coupling_eV": 0.67, "valence_top_at": "zone-boundary point k = (0.5, 0.5, 0)", "conduction_bottom_at": "near k = (0.38, 0.37, 0.04)", "valence_spin_splitting_meV": 0, "valence_spin_splitting_coefficient_α_eV_Å": 0, "conduction_spin_splitting_meV": 0, "conduction_spin_splitting_coefficient_α_eV_Å": 0}, "ground_state": {"method": "r²SCAN", "program": "dft", "energy_above_hull_meV_per_atom": 42, "magnetic_order": "none"}, "notes_on_the_results": {"notes": ["Without the coupling, neither edge is a threefold level that lies clear of the other bands, so no split-off energy is given.", "The remaining notes are on the crystal's structure and ground state.", "The crystal lies 42 meV per atom above another structure of this formula, one built by analogy with a form of Ba₃Sb₂O₆, in space group P-1.", "At its size, the gap in r²SCAN is typically 20 to 40% too narrow, by our tests, and can be under half the real one."]}, "run_times": {"this_property": ["r²SCAN+SOC single point with band energies (11 atoms, 72 k-points, with a search for the band edges over many further k-points): 11 s on 16 vCPUs (AMD EPYC)."]}}